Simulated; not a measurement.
{"formula": "BaNb2V2O11", "space_group": "R-3m", "property": "Seebeck coefficient against doping and temperature", "of": {"carriers": "holes"}, "method": {"name": "Boltzmann equation at a constant relaxation time, on HSE06's bands with spin–orbit coupling, as our own script fitted them to its levels and r²SCAN's", "program": "The DFT code and BoltzTraP2 26.3.1", "known_error": "In our only tests with gaps over 1 eV in r²SCAN, on three oxides and TiCoSb, whose gaps reach 2.2 eV, it fell short of all 14 measured coefficients, typically by a third. Our checks add no k-points between the lines that a note describes, so a value can occasionally be off by several times what they show, above all where many bands cross near an edge, as in a supercell."}, "notes": ["Each mass is that of one parabolic band with as many holes and the same conductivity or Seebeck coefficient.", "While one sign of carrier conducts, the coefficient depends on how the relaxation time changes with energy, and not on its length. The second set of values has scattering in proportion to the density of states, which in doped crystals missed measurements by more, nearly always falling short, and sometimes had the wrong sign.", "Doping only moves the Fermi level in the static crystal's bands, which is crude at 10²¹ per cm³. Phonon drag and polarons are left out, and whether the crystal can be so doped or so heated isn't calculated.", "The remaining notes are on the crystal's structure and ground state.", "In our tests on thirteen oxides of pentavalent V, the gap in r²SCAN was from 13% narrower than the measured one to 30% wider, and more often wider."], "caution": "Some of these results are doubtful; see the notes after them.", "values": {"net_doping_per_cm3": [1e+18, 1e+19, 1e+20, 1e+21], "seebeck_coefficient_microvolt_per_K": {"300 K": [610, 412, 216, 97], "600 K": [725, 527, 333, 169], "900 K": [794, 596, 400, 215]}, "seebeck_coefficient_with_scattering_by_density_of_states_microvolt_per_K": {"300 K": [588, 389, 189, -7], "600 K": [651, 453, 255, 73], "900 K": [712, 514, 317, 134]}, "seebeck_coefficient_by_axis_microvolt_per_K": {"a": {"300 K": [608, 410, 214, 91], "600 K": [721, 523, 329, 166], "900 K": [792, 594, 397, 214]}, "c": {"300 K": [null, null, null, 216], "600 K": [854, 655, 452, 219], "900 K": [852, 654, 454, 245]}}, "conductivity_over_relaxation_time_1e18_per_ohm_m_s": {"300 K": [0.013, 0.13, 1.3, 10], "600 K": [0.01, 0.1, 1.0, 8.6], "900 K": [0.0083, 0.082, 0.81, 7.4]}, "conductivity_over_relaxation_time_by_axis_1e18_per_ohm_m_s": {"a": {"300 K": [0.02, 0.2, 2.0, 15], "600 K": [0.015, 0.15, 1.5, 12], "900 K": [0.012, 0.12, 1.2, 11]}, "c": {"300 K": [null, null, null, 1.4], "600 K": [0.00089, 0.009, 0.095, 1.3], "900 K": [0.0011, 0.011, 0.11, 1.1]}}, "fermi_level_below_the_valence_band_top_eV": {"300 K": [-0.13, -0.07, 0.0, 0.11], "600 K": [-0.31, -0.2, -0.07, 0.07], "900 K": [-0.53, -0.35, -0.17, 0.02]}, "conductivity_mass_in_electron_masses": {"300 K": [2.1, 2.1, 2.2, 2.8], "600 K": [2.7, 2.7, 2.8, 3.3], "900 K": [3.4, 3.4, 3.5, 3.8]}, "seebeck_mass_in_electron_masses": {"300 K": [2.5, 2.5, 2.4, 3.5], "600 K": [3.0, 3.0, 3.1, 3.6], "900 K": [3.4, 3.4, 3.5, 3.6]}, "highest_power_factor_over_relaxation_time_1e10_W_per_m_K2_s": {"300 K": 9.6, "600 K": 25, "900 K": 34}, "doping_at_that_power_factor_per_cm3": {"300 K": 1e+21, "600 K": 1e+21, "900 K": 1e+21}, "seebeck_coefficient_at_that_power_factor_microvolt_per_K": {"300 K": 97, "600 K": 169, "900 K": 215}, "with_a_coefficient_of_at_least_100_microvolt_per_K": {"highest_power_factor_over_relaxation_time_1e10_W_per_m_K2_s": {"300 K": 7.8}, "doping_at_that_power_factor_per_cm3": {"300 K": 7e+20}, "seebeck_coefficient_at_that_power_factor_microvolt_per_K": {"300 K": 100}}, "gap_of_these_bands_eV": 3.54}, "structure": {"cell": {"a": 5.556, "c": 28.258}, "sites": [["Ba", "3a", 0, 0, 0], ["Nb", "6c", 0, 0, 0.1306], ["V", "6c", 0, 0, 0.3982], ["O", "6c", 0, 0, 0.3402], ["O", "9d", 0.5, 0, 0.5], ["O", "18h", 0.1616, 0.8384, 0.0831]], "relaxed_in": "r²SCAN", "starting_structure": "a calculated one from the Materials Project"}, "ground_state": {"method": "r²SCAN", "program": "dft", "energy_above_hull_meV_per_atom": 0, "magnetic_order": "none"}, "notes_on_the_results": {"notes": ["The bands are r²SCAN's, corrected by a fit to HSE06's own levels at 35 k-points. Near the edges the fit misses a point that is left out of it by about 2 meV, on average.", "The bands have a gap of 3.54 eV, against a gap of 2.58 eV in r²SCAN with spin–orbit coupling.", "Within 0.3 eV of their top, the valence bands have maxima at the zone-boundary point k = (0, 0, 1.5) (one valley), at Γ (one valley, 0.19 eV lower), at Γ (one valley, 0.22 eV lower) and at Γ (one valley, 0.24 eV lower). Here k is in the reciprocal axes of the conventional cell. Valleys with a barrier of under 15 meV between them count as one. Where two bands cross, the interpolation can make the crossing look like a valley.", "The sums count the calculated bands' states within 1.2 eV of the band edges, with BoltzTraP2's limit on the Fermi function's argument (fd._FD_XMAX) set to 60. For the second set, our script finds the mean squared velocity at each energy in bins of 0.005 meV, on up to eight randomly shifted k-meshes.", "BoltzTraP2 interpolated the bands from 157 k-points that symmetry leaves distinct, and misses further points near the edges by about 2 meV. The crystal's lattice planes lie up to 9.4 Å apart, so each k-point near a band edge was put on a line of 16 across the zone, at right angles to those planes. As a check, the sums were repeated with lines of half as many, and with a Fourier series that is smoother from one line to the next, each time with other random shifts. That changes the given tables of Seebeck coefficients and conductivities by 2% or less, with a coefficient's size taken as at least 86 μV/K and at most 500. The values along an axis are null wherever it conducts under 2% as well as the best, since the fit's errors of a few meV can exceed the bands' own dispersion along it.", "The values without an axis are for grains of all orientations side by side. It can conduct under 5% as well along c as it does at best, so the coefficient there is of little use.", "The highest power factor is sought among the dopings of 10¹⁷ to 10²¹ per cm³ that give the coefficient the carriers' own sign, and leave the Fermi level within 0.5 eV of the gap. At 300, 600 and 900 K it is still rising at one of those limits. At 300 K its coefficient is under 100 μV/K in size, so the carriers' own conduction of heat would leave a poor thermoelectric."]}, "run_times": {"this_property": ["r²SCAN+SOC single point with band energies, 5 runs (16 atoms, 32 k-points): from 10 s (bands at 5 k-points) to 41 s (bands at 58 k-points) on 16 vCPUs, summing to 2.3 min.", "Gaussian-process model of a hybrid's correction to the bands, 3 runs: 1 s each on 4 vCPUs (Intel Xeon), summing to 3 s.", "HSE06+SOC single point with band energies, 3 runs (16 atoms, 25 k-points, light settings): from 1.7 min to 4.2 min (both of those: bands at 9 k-points) on 16 vCPUs (AMD EPYC), summing to 8.0 min.", "BoltzTraP2, band interpolation and Boltzmann transport, 3 runs (16 atoms, 12 bands): from 23 s (157 irreducible k-points) to 30 s (81 irreducible k-points) on 4 vCPUs (Intel Xeon), summing to 78 s.", "BoltzTraP2, band interpolation and search for valleys (16 atoms, 12 bands, 46 irreducible k-points): 3 s on 4 vCPUs (Intel Xeon).", "Together these used 2.8 vCPU-hours."]}}